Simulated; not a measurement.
{"series": "Capture at the (0/-1) level of N_O in wurtzite ZnO, alone and with a neighbouring defect", "what_changes": "the neighbour", "about": "These values are gathered from the members' own records, and the series may have further members that aren't given here. A pair of members is compared in the methods that have both. The methods disagree on it if two put it in opposite orders, each by more than any stated margin, and it's otherwise too close to tell if one is within that margin. Signs are counted likewise. A percentage is null where the mean size is within the margin. Agreement between methods doesn't show that they're right.", "quantities": [{"quantity": "the level above the valence band, in eV", "methods_and_checks": ["DFT, in supercells of 120 to 224 sites, with the screened hybrid HSE06, r²SCAN with 1/ε∞ of exact exchange (DD-r²SCAN), the middle-range hybrid HISS and plain r²SCAN. Each has its own band edges and its own curves, along the line between the two charges' minima. A small v is a vacancy. HSE06's levels passed their lab check, missing 55 measured ones, mostly in Si, Ge and GaN, by 0.13 eV on average (10% of the gap), while HISS's and r²SCAN's failed it. HSE06's differences within a host missed by 0.14 eV, nearly their own mean size, its only three in oxides were about 0.4 eV too shallow, and no gate oxide or silicon nitride was checked."], "members": [{"member": "N_O", "note": "Its own record has further notes.", "HSE06": 1.4, "DD-r²SCAN": 1.94, "HISS": 1.99, "r²SCAN": 0.66}, {"member": "N_O–v_O", "note": "0 is never the stable charge.", "HSE06": 1.94, "DD-r²SCAN": 2.49, "HISS": 2.61, "r²SCAN": 0.97}, {"member": "Li_Zn–N_O", "note": "0 is never the stable charge.", "HSE06": 0.94, "DD-r²SCAN": 1.4, "HISS": 1.44, "r²SCAN": 0.3}, {"member": "N_O–N_O", "note": "0 is never the stable charge.", "HSE06": 1.17, "DD-r²SCAN": 1.74, "HISS": 1.82}, {"member": "N_O–Na_Zn", "note": "0 is never the stable charge.", "HSE06": 0.84, "DD-r²SCAN": 1.29, "HISS": 1.32, "r²SCAN": 0.25}, {"member": "Mg_Zn–N_O", "note": "Its own record has further notes.", "HSE06": 1.57, "DD-r²SCAN": 2.13, "HISS": 2.21, "r²SCAN": 0.74}, {"member": "N_O–S_O", "HSE06": 1.64, "DD-r²SCAN": 2.17, "HISS": 2.2, "r²SCAN": 0.87}, {"member": "Cu_Zn–N_O", "HSE06": 1.52, "DD-r²SCAN": 2.0, "HISS": 2.01, "r²SCAN": 1.02}, {"member": "Ag_Zn–N_O", "HSE06": 1.28, "DD-r²SCAN": 1.68, "HISS": 1.66}]}, {"quantity": "the mean of the two charges' relaxation energies, in eV", "methods_and_checks": ["DFT, in supercells of 120 to 224 sites, with the screened hybrid HSE06, r²SCAN with 1/ε∞ of exact exchange (DD-r²SCAN), the middle-range hybrid HISS and plain r²SCAN. Each has its own band edges and its own curves, along the line between the two charges' minima. A small v is a vacancy. These missed their lab check: 20 in HSE06, mostly in GaN, were too large by 0.17 eV on average (53% of their mean), as an offset and not a factor, though changes within a host were good to 28%."], "members": [{"member": "N_O", "note": "Its own record has further notes.", "HSE06": 0.71, "HISS": 0.92, "r²SCAN": 0.48}, {"member": "N_O–v_O", "note": "0 is never the stable charge.", "HSE06": 0.91, "DD-r²SCAN": 0.99, "HISS": 1.09, "r²SCAN": 0.73}, {"member": "Li_Zn–N_O", "note": "0 is never the stable charge. r²SCAN's rests on an extended curve.", "HSE06": 0.74, "DD-r²SCAN": 0.86, "HISS": 1.04, "r²SCAN": 0.32}, {"member": "N_O–N_O", "note": "0 is never the stable charge. r²SCAN's rests on an extended curve.", "HSE06": 0.63, "HISS": 0.78, "r²SCAN": 0.34}, {"member": "N_O–Na_Zn", "note": "0 is never the stable charge. r²SCAN's rests on an extended curve.", "HSE06": 0.72, "DD-r²SCAN": 0.85, "HISS": 1.03, "r²SCAN": 0.28}, {"member": "Mg_Zn–N_O", "note": "Its own record has further notes.", "HSE06": 0.75, "DD-r²SCAN": 0.8, "HISS": 0.87}, {"member": "N_O–S_O", "DD-r²SCAN": 0.76, "HISS": 0.82}, {"member": "Cu_Zn–N_O", "HSE06": 0.66, "DD-r²SCAN": 0.75, "HISS": 0.86, "r²SCAN": 0.46}, {"member": "Ag_Zn–N_O", "DD-r²SCAN": 0.75, "HISS": 0.89}]}, {"quantity": "the classical barrier to capturing an electron, in eV, where the level is in the gap and the curves give one under 2.5", "methods_and_checks": ["DFT, in supercells of 120 to 224 sites, with the screened hybrid HSE06, r²SCAN with 1/ε∞ of exact exchange (DD-r²SCAN), the middle-range hybrid HISS and plain r²SCAN. Each has its own band edges and its own curves, along the line between the two charges' minima. A small v is a vacancy. These missed their lab check: half of 16 in HSE06 were 0.12 to 2.3 eV where the measured activation energy is under 0.09, so a high one doesn't show that the real capture is slow."], "members": [{"member": "N_O", "note": "Its own record has further notes.", "HSE06": 0.05, "DD-r²SCAN": 0.07, "HISS": 0.05, "r²SCAN": 0.0}, {"member": "N_O–v_O", "note": "0 is never the stable charge.", "HSE06": 0.04, "DD-r²SCAN": 0.01, "HISS": 0.02, "r²SCAN": 0.09}, {"member": "Li_Zn–N_O", "note": "0 is never the stable charge."}, {"member": "N_O–N_O", "note": "0 is never the stable charge. HISS's rests on an extended curve."}, {"member": "N_O–Na_Zn", "note": "0 is never the stable charge. r²SCAN's rests on an extended curve."}, {"member": "Mg_Zn–N_O", "note": "Its own record has further notes.", "HSE06": 0.01, "DD-r²SCAN": 0.05, "HISS": 0.03, "r²SCAN": 0.0}, {"member": "N_O–S_O", "HSE06": 0.01, "DD-r²SCAN": 0.04, "HISS": 0.05, "r²SCAN": 0.01}, {"member": "Cu_Zn–N_O", "HSE06": 0.04, "DD-r²SCAN": 0.09, "HISS": 0.06, "r²SCAN": 0.03}, {"member": "Ag_Zn–N_O", "r²SCAN": 0.01}]}, {"quantity": "the classical barrier to capturing a hole, in eV, where the level is in the gap and the curves give one under 2.5", "methods_and_checks": ["DFT, in supercells of 120 to 224 sites, with the screened hybrid HSE06, r²SCAN with 1/ε∞ of exact exchange (DD-r²SCAN), the middle-range hybrid HISS and plain r²SCAN. Each has its own band edges and its own curves, along the line between the two charges' minima. A small v is a vacancy. These missed their lab check: half of 16 in HSE06 were 0.12 to 2.3 eV where the measured activation energy is under 0.09, so a high one doesn't show that the real capture is slow."], "members": [{"member": "N_O", "note": "Its own record has further notes. HSE06's, DD-r²SCAN's, HISS's and r²SCAN's rest on an extended curve.", "r²SCAN": 0.04}, {"member": "N_O–v_O", "note": "0 is never the stable charge. HSE06's, DD-r²SCAN's, HISS's and r²SCAN's rest on an extended curve.", "r²SCAN": 0.08}, {"member": "Li_Zn–N_O", "note": "0 is never the stable charge. HSE06's, DD-r²SCAN's, HISS's and r²SCAN's rest on an extended curve.", "HSE06": 0.06, "r²SCAN": 0.0}, {"member": "N_O–N_O", "note": "0 is never the stable charge. HSE06's, DD-r²SCAN's, HISS's and r²SCAN's rest on an extended curve.", "r²SCAN": 0.02}, {"member": "N_O–Na_Zn", "note": "0 is never the stable charge. HSE06's, DD-r²SCAN's, HISS's and r²SCAN's rest on an extended curve.", "HSE06": 0.04, "HISS": 0.09, "r²SCAN": 0.0}, {"member": "Mg_Zn–N_O", "note": "Its own record has further notes. HSE06's, DD-r²SCAN's, HISS's and r²SCAN's rest on an extended curve.", "r²SCAN": 0.02}, {"member": "N_O–S_O", "note": "HSE06's, DD-r²SCAN's and r²SCAN's rest on an extended curve.", "r²SCAN": 0.08}, {"member": "Cu_Zn–N_O", "note": "HSE06's, DD-r²SCAN's, HISS's and r²SCAN's rest on an extended curve."}, {"member": "Ag_Zn–N_O", "note": "HSE06's, DD-r²SCAN's, HISS's and r²SCAN's rest on an extended curve.", "r²SCAN": 0.05}]}]}